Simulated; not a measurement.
{"title": "HF turning OH into H₂O, with H₂O as the proton's relay, on hydroxylated bixbyite In₂O₃(111), with 3.4 bridging OH per nm²", "sort": "an anion's removal by an acid", "process": "chemical etching, by neutral molecules or atoms in a vacuum, with no ions, light or solvent", "equation": "*In + *OH + HF(g) + H₂O(g) → *In–F + H₂O(g) + H₂O(g)", "notation": "A star marks an atom that is bound to the rest of the solid, a dot a dangling bond, and (g) one molecule or atom in the gas.", "surface": "hydroxylated bixbyite In₂O₃(111), with 3.4 bridging OH per nm².", "molecules": ["HF, hydrogen fluoride", "H₂O, water"], "series": [{"series": "A molecule parts over two of the surface's atoms (the proton's relay: H₂O; the surface: hydroxylated bixbyite In₂O₃(111), with 3.4 bridging OH per nm²; the atoms to which its halves are drawn: In and OH)", "what_changes": "the etchant", "here": "HF"}, {"series": "A molecule parts over two of the surface's atoms (the etchant: HF; the surface: hydroxylated bixbyite In₂O₃(111), with 3.4 bridging OH per nm²; the atoms to which its halves are drawn: In and OH)", "what_changes": "the proton's relay", "here": "H₂O"}, {"series": "A molecule parts over two of the surface's atoms (the etchant: HF; the proton's relay: H₂O; the atoms to which its halves are drawn: a cation and OH)", "what_changes": "the surface and its site", "here": "hydroxylated bixbyite In₂O₃(111), with 3.4 bridging OH per nm²; In and OH"}], "method": {"slab": "The slab was cut from the bulk crystal, with 3 trilayers, of which the lowest is held. Water was split on it, at places that were sought with the learned potential PET-MAD and ranked in r²SCAN+rVV10. Its back has the same ending, which is held too. For this record DFT relaxed all but the 49 held atoms of the slab's 138 (In₄₈H₁₂O₇₈), in a periodic cell of 14.32 by 14.32 Å at 120° (1.78 nm²) that is 27.5 Å high. The cell's sides and the held atoms' places were set beforehand, with our DFT code, another plane-wave PAW code.", "dft": "Plane-wave PAW DFT in VASP 6.6.1, with a cutoff of 500 eV, the Γ point alone, Gaussian smearing of 0.01 eV and a dipole correction. Each gas is one molecule in a box, at the same cutoff. The PAW datasets are VASP's F_GW_new, H_GW, In_d and O_GW_new, whose projectors are applied in real space on slabs. Structures were converged on r²SCAN+rVV10's own forces, to 0.03 eV/Å unless a doubt says otherwise, by our optimiser, in which a learned potential only chooses the next point. Each energy is then a single point from a fresh start, with its total moment held at a whole number. Where a closed shell on a slab had orbitals that polarise easily, or a narrow gap, a start with opposed moments was tried too, and a triplet if that won, if the gap was narrow or, in r²SCAN+rVV10, if one atom had filled and empty levels close together. A molecule with a small gap was tried at other total moments. Other methods began from r²SCAN+rVV10's moments, and on a slab kept an open shell's total. The lowest state is given, and that search can miss a lower one. The values in HSE06-D3(BJ), rev-vdW-DF2 and RPBE are such single points on r²SCAN+rVV10's structures, and not those methods' own minima or saddles. RPBE has no dispersion term, so can put a state that dispersion binds, as it does a large adsorbed molecule, far too high. Short launches in RPBE start each run, seed its spins, and print the charges of r²SCAN+rVV10's orbitals, which they then hold still. Their energies and forces, of which VASP can warn, aren't used. HSE06's exact exchange is on VASP's coarser grid (PRECFOCK = Fast), which by an estimate puts about 1% of such cases off by 0.02 to 0.05 eV, or over 10% of a small value.", "search": "Paths were searched with the potential PET-MAD (PET-MAD-S 1.6, learned from r²SCAN without spin), with D3(BJ) added. From 10 choices of reacting atoms it relaxed 178 poses with the bonds half made, tried to climb from 26 of them to saddles, and drove the bonds from 16 other starts, and found 20 paths, repeats included. The choices were of these sorts: over two bonded atoms; over two atoms that aren't bonded. One of the lowest paths was then tried in DFT. A lower path, or another reaction altogether, may exist. Any barrier between the gas and the path's start wasn't searched for in DFT. Beside those counts, a second search from 40 new starts, with another learned potential, offered DFT two further paths. The lowest product was also sought by a second search, from new starts.", "zero_point_terms": "They are harmonic, from the vibrations of 19 atoms at and around the reacting bonds, with all the others held. DFT's are from central differences of 0.03 Å, which soften the turning of an X–H, so that a free H₂'s or HF's reads up to about 200i cm⁻¹. "}, "known_errors": ["This sort of step hasn't been checked against measurements. Where 17 saddles from the same search were set against experiments, mostly for small molecules on silicon and metals, r²SCAN+rVV10's energy from the gas was off by 0.38 eV on average (70% of their mean size), and too low in 16. These checks, and any counts of repeated searches, are from calculations in our DFT code, another code. The quickest 26 of 28 steps that were searched afresh in both codes had the same sort of outcome, though in one a search found only a part of the path. Their r²SCAN+rVV10 barriers and other energies differed by a mean 0.018 eV (under 2%), and by at most 0.05 eV but for two reaction energies (0.13 and 0.28 eV), whose searches probably found different products. The other 2 weren't compared.", "In a random 44 steps with a whole barrier, a harder search from another seed moved that by a mean 0.04 eV (3%), and lowered no highest saddle by over 0.05 eV, but in two it found only a barrier 0.3 or 0.5 eV (5 or 48%) higher. Of eight with a partial or stray path, it lowered one by 1.05 eV (75% of those barriers' mean). Of 11 with no barrier, it gave a saddle in one. ", "Energies are electronic ones, extrapolated to no smearing, with no zero-point, thermal or entropy terms and no spin–orbit coupling. They hold for this slab and coverage, and the slab's size wasn't varied for this case."], "reacting_bonds": {"mechanism_searched": "The molecule's F goes to In. Its H goes to OH, which leaves as H₂O. The proton goes by way of H₂O, which takes it and gives up one of its own.", "site_and_mechanism": "over two bonded atoms", "bonds_to_form": ["In115–F139", "O141–H140", "O130–H142"], "bonds_to_break": ["F139–H140", "O141–H142"], "bonds_free_to_break_or_stay": ["O130–In109", "O130–In115"]}, "outcome": "No barrier was found along this path. DFT followed it downhill to the reacted state. It starts 0.78 eV below the reactants apart, with the gas's nearest atom 2.4 Å from one of the surface's. The gas can also stay whole, as the adsorbed complex, and the barrier from that is unknown. The step's largest rise is from the path's end to the products apart. Once what leaves is taken away, F139 moves by 1.2 Å and bonds to In109. No path with both motions was calculated, and one may rise higher.", "values": [{"quantity": "barrier from the path's start to its end", "definition": "No saddle was found, in r²SCAN+rVV10. The other methods didn't test that.", "eV": {"r²SCAN+rVV10": 0.0}}, {"quantity": "largest rise", "definition": "Each method's own largest rise from one state to a later one, between the reactants and the products, among the states that it calculated. In r²SCAN+rVV10 it's from the path's end to the products apart.", "eV": {"r²SCAN+rVV10": 1.98, "HSE06-D3(BJ)": 1.86, "rev-vdW-DF2": 1.65, "RPBE": 0.7}, "agreement": "The slab's 3 methods with dispersion span 0.33 eV, or 17% of r²SCAN+rVV10's value.", "zero_point_term_to_add_eV": {"r²SCAN+rVV10": -0.23}}, {"quantity": "adsorption energy", "definition": "The energy of the adsorbed complex less that of the reactants apart. It's negative where the gas binds, before it reacts. Only places near the reacting sites were searched.", "eV": {"r²SCAN+rVV10": -1.79, "HSE06-D3(BJ)": -1.69, "rev-vdW-DF2": -1.67, "RPBE": -1.04}, "agreement": "The slab's 3 methods with dispersion agree on the sign, and span 0.12 eV, or 7% of r²SCAN+rVV10's value. RPBE, without dispersion, has the same sign as r²SCAN+rVV10.", "zero_point_term_to_add_eV": {"r²SCAN+rVV10": 0.2}}, {"quantity": "reaction energy", "definition": "The energy of the products apart less that of the reactants apart. It's negative where the step releases energy. The surface after was relaxed from this path's end, and may not be in its lowest form.", "eV": {"r²SCAN+rVV10": -0.41, "HSE06-D3(BJ)": -0.38, "rev-vdW-DF2": -0.38, "RPBE": -0.48}, "agreement": "The slab's 3 methods with dispersion agree on the sign, and span 0.03 eV, or 7% of r²SCAN+rVV10's value. RPBE, without dispersion, has the same sign as r²SCAN+rVV10.", "zero_point_term_to_add_eV": {"r²SCAN+rVV10": 0.02}}, {"quantity": "reaction energy before anything leaves", "definition": "The energy of the path's end less that of the reactants apart.", "eV": {"r²SCAN+rVV10": -2.39, "HSE06-D3(BJ)": -2.24, "rev-vdW-DF2": -2.02, "RPBE": -1.18}, "agreement": "The slab's 3 methods with dispersion agree on the sign, and span 0.37 eV, or 15% of r²SCAN+rVV10's value. RPBE, without dispersion, has the same sign as r²SCAN+rVV10.", "zero_point_term_to_add_eV": {"r²SCAN+rVV10": 0.25}}, {"quantity": "desorption energy of what leaves", "definition": "The energy of the products apart less that of the path's end. It includes the surface's relaxation afterwards, and no barrier to it was searched for.", "eV": {"r²SCAN+rVV10": 1.98, "HSE06-D3(BJ)": 1.86, "rev-vdW-DF2": 1.65, "RPBE": 0.7}, "agreement": "The slab's 3 methods with dispersion agree on the sign, and span 0.33 eV, or 17% of r²SCAN+rVV10's value. RPBE, without dispersion, has the same sign as r²SCAN+rVV10.", "zero_point_term_to_add_eV": {"r²SCAN+rVV10": -0.23}}], "notes": ["A separate search over sites and conformers found no product of this equation alone that lies more than 0.05 eV below this path's."], "states": {"about": "All of these are r²SCAN+rVV10's, unless a key names another method. An atom's number is its place in the cell, and a bonded neighbour is any atom within about 1.3 times the sum of the covalent radii, which at a saddle can be a mere contact. Energies count from the surface before the step, with any arriving gas far away. Stiff vibrations are the harmonic ones above 1300 cm⁻¹, of the atoms around the reacting bonds alone. A slab's gap and edges are those of the whole thin slab at its k-points, surface states and underside included, so they aren't the material's own. Where a molecule has no bound empty level, its LUMO is a state of its box. The dipole is the whole cell's, and is positive where its positive end is on top. Bader's charges are from VASP's smooth valence density, in basins that critic2 found, and in tests lay up to 0.23 e from those of our DFT code (about 6% of Si's, and 10% of H's). ", "in_order": [{"state": "the surface before the step", "is": "a minimum", "lengths_Å": {"O130–In109": 2.29, "O130–In115": 2.25}, "stiff_vibrations_per_cm": [3790, 3809], "bonded_neighbours_Å": {"In109": "O118 2.16, O95 2.17, O122 2.21, O84 2.25, O99 2.27, O130 2.29", "In115": "O95 2.09, O96 2.15, O124 2.17, O130 2.25, O92 2.28, O128 2.31", "O130": "H138 0.96, In115 2.25, In109 2.29"}, "bader_charges_e": {"In109": 1.94, "In115": 1.95, "O130": -1.32}, "gap_eV": {"r²SCAN+rVV10": 1.73, "HSE06-D3(BJ)": 2.7}, "band_edges_from_the_vacuum_eV": {"r²SCAN+rVV10": {"highest_filled": -5.77, "lowest_empty": -4.04}, "HSE06-D3(BJ)": {"highest_filled": -6.47, "lowest_empty": -3.77}}, "dipole_e_Å": -0.02}, {"state": "the first arriving gas", "is": "a molecule of HF", "lengths_Å": {"F139–H140": 0.92}, "stiff_vibrations_per_cm": [4055], "bonded_neighbours_Å": {"F139": "H140 0.92", "H140": "F139 0.92"}, "bader_charges_e": {"F139": -0.77, "H140": 0.77}, "homo_lumo_gap_eV": {"r²SCAN+rVV10": 9.72, "HSE06-D3(BJ)": 10.73}}, {"state": "the second arriving gas", "is": "a molecule of H₂O", "lengths_Å": {"O141–H142": 0.96}, "stiff_vibrations_per_cm": [1629, 3778, 3882], "bonded_neighbours_Å": {"O141": "H142 0.96, H143 0.96", "H142": "O141 0.96"}, "bader_charges_e": {"O141": -1.25, "H142": 0.62}, "homo_lumo_gap_eV": {"r²SCAN+rVV10": 7.19, "HSE06-D3(BJ)": 7.95}}, {"state": "the adsorbed complex", "is": "a minimum off the path, the lowest that was found with the gas whole, which may lie at another site", "energy_eV": -1.79, "lengths_Å": {"O141–H140": 1.35, "F139–H140": 1.04, "O141–H142": 1.0, "F139–H134": 1.61, "H142–O125": 1.67}, "stiff_vibrations_per_cm": [1367, 1697, 1982, 3019, 3271, 3348, 3807], "bonded_neighbours_Å": {"O125": "In112 2.16, In105 2.18, In116 2.22", "H134": "O128 0.99", "F139": "H140 1.04", "H140": "F139 1.04", "O141": "H143 0.99, H142 1.00", "H142": "O141 1.00"}, "bader_charges_e": {"O125": -1.26, "H134": 0.71, "F139": -0.81, "H140": 0.73, "O141": -1.33, "H142": 0.67, "sum over the atoms from the gas": -0.07}, "gap_eV": {"r²SCAN+rVV10": 1.73, "HSE06-D3(BJ)": 2.7}, "dipole_e_Å": -0.58}, {"state": "the path's start", "is": "no minimum, but the point from which DFT's free relaxation began, as the potential's search placed it", "energy_eV": -0.78, "lengths_Å": {"In115–F139": 4.93, "O141–H140": 1.6, "O130–H142": 2.53, "F139–H140": 0.96, "O141–H142": 0.97, "O130–In109": 2.4, "O130–In115": 2.28}}, {"state": "the path's end", "is": "a minimum", "energy_eV": -2.39, "lengths_Å": {"In115–F139": 2.11, "O141–H140": 1.03, "O130–H142": 0.97, "F139–H140": 1.41, "O141–H142": 2.01, "O130–In109": 2.32, "O130–In115": 4.31}, "stiff_vibrations_per_cm": [1604, 1673, 2551, 3502, 3663, 3685, 3791], "bonded_neighbours_Å": {"In109": "O95 2.14, O118 2.17, O122 2.18, O84 2.19, O99 2.27, O130 2.32", "In115": "F139 2.11, O95 2.11, O96 2.16, O124 2.17, O92 2.21, O128 2.34", "O130": "H142 0.97, H138 0.98, In109 2.32", "F139": "In115 2.11", "H140": "O141 1.03", "O141": "H143 0.97, H140 1.03, In104 2.30", "H142": "O130 0.97"}, "bader_charges_e": {"In109": 1.94, "In115": 1.97, "O130": -1.31, "F139": -0.78, "H140": 0.7, "O141": -1.34, "H142": 0.68}, "gap_eV": {"r²SCAN+rVV10": 1.76, "HSE06-D3(BJ)": 2.72}, "dipole_e_Å": -0.23, "other_bonds_since_the_reactants": "In104–O141 formed"}, {"state": "the surface after the step", "is": "a minimum", "lengths_Å": {"In115–F139": 2.22}, "stiff_vibrations_per_cm": [3787], "bonded_neighbours_Å": {"In109": "O118 2.15, O95 2.16, O122 2.20, O84 2.24, O99 2.26, F139 2.30", "In115": "O95 2.09, O96 2.15, O124 2.17, O92 2.27, O128 2.30, F139 2.22", "F139": "In115 2.22, In109 2.30"}, "bader_charges_e": {"In109": 1.96, "In115": 1.97, "F139": -0.79}, "gap_eV": {"r²SCAN+rVV10": 1.74, "HSE06-D3(BJ)": 2.7}, "band_edges_from_the_vacuum_eV": {"r²SCAN+rVV10": {"highest_filled": -6.02, "lowest_empty": -4.28}, "HSE06-D3(BJ)": {"highest_filled": -6.69, "lowest_empty": -4.0}}, "dipole_e_Å": -0.26, "other_bonds_since_the_reactants": "In109–F139 formed"}, {"state": "the first leaving gas", "is": "a molecule of H₂O", "lengths_Å": {"O130–H142": 0.96}, "stiff_vibrations_per_cm": [1632, 3781, 3884], "bonded_neighbours_Å": {"O130": "H138 0.96, H142 0.96", "H142": "O130 0.96"}, "bader_charges_e": {"O130": -1.22, "H142": 0.6}, "homo_lumo_gap_eV": {"r²SCAN+rVV10": 7.19, "HSE06-D3(BJ)": 7.95}}, {"state": "the second leaving gas", "is": "a molecule of H₂O", "lengths_Å": {"O141–H140": 0.96}, "stiff_vibrations_per_cm": [1628, 3778, 3882], "bonded_neighbours_Å": {"H140": "O141 0.96", "O141": "H140 0.96, H143 0.96"}, "bader_charges_e": {"H140": 0.6, "O141": -1.2}, "homo_lumo_gap_eV": {"r²SCAN+rVV10": 7.19, "HSE06-D3(BJ)": 7.95}}]}, "structures": {"about": "Positions in Å of the reacting groups and the atoms that hold them, with the vacuum along +z. The minima and saddles are r²SCAN+rVV10's. The slab is periodic in its plane, so two bonded atoms may be printed a cell apart.", "the path's start": "O84 6.88 0.04 12.16; O92 12.64 0.94 13.35; O95 9.14 0.83 13.50; O96 10.76 -1.74 13.55; O99 7.56 -2.19 13.90; In104 9.28 -3.35 13.98; In109 7.34 0.00 14.37; In115 10.84 0.17 14.53; O118 5.38 -0.79 14.82; O122 7.07 2.12 14.95; O124 10.88 2.28 15.09; O128 12.63 -0.93 15.47; O130 9.12 -0.33 15.94; H138 9.04 0.44 16.51; F139 12.63 -0.69 19.05; H140 11.70 -0.87 19.16; O141 10.13 -1.18 19.16; H142 9.71 -1.05 18.30; H143 9.58 -0.70 19.80", "the path's end": "O84 6.85 0.08 12.14; O92 12.70 0.95 13.31; O95 9.08 0.74 13.66; O96 10.78 -1.74 13.52; O99 7.48 -2.13 13.81; In104 9.25 -3.29 14.04; In109 7.16 0.06 14.31; In115 10.97 0.20 14.45; O118 5.26 -0.82 14.85; O122 7.01 2.16 14.89; O124 10.92 2.31 14.99; O128 12.75 -0.99 15.38; O130 7.27 -0.52 16.55; H138 6.34 -0.81 16.45; F139 10.19 -0.48 16.29; H140 9.67 -1.80 16.30; O141 9.19 -2.71 16.27; H142 7.79 -1.33 16.70; H143 9.85 -3.36 16.55"}, "run_times": ["search for the step's paths with the learned potential PET-MAD and D3(BJ) (143 atoms): 4,177 s on 16 vCPUs (AMD EPYC).", "starts for a second search with the learned potential PET-MAD and D3(BJ) (143 atoms): 754 s on 8 vCPUs (AMD EPYC).", "searches for saddles and their ends with a learned potential, and not DFT (143 atoms): 230 s on one shared H100.", "single points on a second search's paths with the learned potential PET-MAD and D3(BJ) (143 atoms): 197 s on 4 vCPUs (Intel Xeon).", "r²SCAN+rVV10 relaxation in VASP, with the learned potential PET-MAD choosing the steps, 14 runs (137 to 143 atoms): 1,042 to 2,828 s each on 32 vCPUs (AMD EPYC, Intel Xeon).", "r²SCAN+rVV10 single point in VASP, after a rough start in RPBE, 16 runs (137 to 143 atoms): 483 to 1,095 s each on 32 vCPUs (AMD EPYC, Intel Xeon).", "r²SCAN+rVV10 relaxation of a molecule in VASP, with the learned potential PET-MAD choosing the steps, 4 runs (2 to 3 atoms): 66 to 112 s each on 8 vCPUs (AMD EPYC).", "r²SCAN+rVV10 single point of a molecule in VASP, after a rough start in RPBE, 4 runs (2 to 3 atoms): 91 to 99 s each on 8 vCPUs (AMD EPYC).", "r²SCAN+rVV10 search for saddles and their ends in VASP, with the learned potential PET-MAD choosing the steps (143 atoms): 5,998 s on 32 vCPUs (Intel Xeon).", "search for the lowest product with the learned potential PET-MAD and D3(BJ), 2 runs (140 to 143 atoms): 331 to 397 s each on 16 vCPUs (Intel Xeon).", "first guesses at the step's saddles with the learned potential PET-MAD and D3(BJ) (140 atoms): 345 s on 16 vCPUs (AMD EPYC).", "relaxations with a learned potential, and not DFT (137 atoms): 29 s on one shared H100.", "checks of the proposed structures with the learned potential PET-MAD and D3(BJ) (140 atoms): 27 s on 8 vCPUs (AMD EPYC).", "relaxations with the learned potential PET-MAD and D3(BJ) (137 atoms): 39 s on 8 vCPUs (AMD EPYC).", "rev-vdW-DF2 single point of a molecule in VASP, after a rough start in RPBE, 4 runs (2 to 3 atoms): 34 to 44 s each on 8 vCPUs (AMD EPYC, Intel Xeon).", "RPBE single point of a molecule in VASP, after a rough start in RPBE, 4 runs (2 to 3 atoms): 17 to 20 s each on 8 vCPUs (AMD EPYC, Intel Xeon).", "HSE06-D3(BJ) single point of a molecule in VASP, after a rough start in RPBE, 4 runs (2 to 3 atoms): 23 to 30 s each on 8 vCPUs (AMD EPYC, Intel Xeon).", "rev-vdW-DF2 single point in VASP, after a rough start in RPBE, 4 runs (137 to 143 atoms): 587 to 790 s each on 16 vCPUs (AMD EPYC, Intel Xeon).", "RPBE single point in VASP, after a rough start in RPBE, 4 runs (137 to 143 atoms): 537 to 763 s each on 16 vCPUs (AMD EPYC, Intel Xeon).", "HSE06-D3(BJ) single point in VASP, after a rough start in RPBE, 4 runs (137 to 143 atoms): 1,312 to 4,587 s each on 32 vCPUs (AMD EPYC, Intel Xeon).", "r²SCAN+rVV10 force constants by finite differences in VASP, 4 runs (137 to 143 atoms): 22,530 to 32,084 s each on 32 vCPUs (AMD EPYC, Intel Xeon).", "r²SCAN+rVV10 force constants by finite differences in VASP, 4 runs (2 to 3 atoms): 263 to 425 s each on 8 vCPUs (AMD EPYC, Intel Xeon)."]}